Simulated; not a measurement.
{"formula": "C8H12FeKN8", "space_group": "C2/c", "property": "Bader charges", "method": {"name": "r²SCAN+rVV10, with Bader's analysis of the density", "program": "our DFT code", "known_error": "In our tests on over 100 crystals, our DFT code's and VASP's mean charges of an element differed by 0.01 e in the median, and by about 0.3 e at most, in perchlorates, where our DFT code's match a calculation with all the electrons."}, "notes": ["Sites are numbered by element in the order of the structure's list, and are given only where an element's atoms differ by 0.05 e or more.", "A Bader charge is not an oxidation state: in a salt it's usually smaller, and in an alloy it also counts how the atoms share the space.", "Our own script averages the atoms' charges, and gives any maximum of the density on a bond between two like atoms of a non-metal or metalloid to those atoms.", "The remaining notes are on the crystal's structure and ground state.", "Without a U, the gap in r²SCAN+rVV10 of a compound with moments on an open d shell can be several times too narrow.", "r²SCAN+rVV10 can choose the wrong magnetic order, or give one to a crystal that really has none."], "caution": "The crystal's structure or ground state is in some doubt; see the notes after the results.", "structure": {"cell": {"a": 13.41, "b": 7.689, "c": 13.509, "beta": 108.28}, "sites": [["K", "4e", 0, 0.2049, 0.25], ["Fe", "4c", 0.25, 0.25, 0], ["C", "8f", 0.0869, 0.3748, 0.6447], ["C", "8f", 0.1294, 0.2, 0.0417], ["C", "8f", 0.1959, 0.1208, 0.8738], ["C", "8f", 0.1902, 0.4646, 0.9368], ["N", "8f", 0.0552, 0.171, 0.0661], ["N", "8f", 0.1348, 0.2265, 0.6064], ["N", "8f", 0.1648, 0.0395, 0.7975], ["N", "8f", 0.1549, 0.4033, 0.3996], ["H", "8f", 0.0147, 0.3297, 0.6568], ["H", "8f", 0.0836, 0.1823, 0.5368], ["H", "8f", 0.0695, 0.4778, 0.5867], ["H", "8f", 0.1494, 0.1271, 0.6607], ["H", "8f", 0.1417, 0.4211, 0.7175], ["H", "8f", 0.2045, 0.2588, 0.5952]], "relaxed_in": "r²SCAN+rVV10", "starting_structure": "a measured one from the Crystallography Open Database"}, "values": {"mean_charges_e": {"K": 0.89, "Fe": 1.22, "C": 0.69, "N": -1.38, "H": 0.28}, "charges_of_unlike_sites_e": {"C1": 0.27, "C2": 0.83, "C3": 0.83, "C4": 0.82, "N1": -1.45, "N2": -1.13, "N3": -1.47, "N4": -1.46, "H1": 0.06, "H2": 0.5, "H3": 0.08, "H4": 0.5, "H5": 0.08, "H6": 0.48}, "mean_basin_volumes_Å3": {"K": 21.1, "Fe": 7.8, "C": 10.5, "N": 19.6, "H": 4.6}}, "ground_state": {"method": "r²SCAN+rVV10", "program": "our DFT code", "energy_above_hull_meV_per_atom": 181, "magnetic_order": "ferromagnetic", "kind_of_order_is_decided_in_this_method": false}, "notes_on_the_results": {"notes": ["The remaining notes are on the crystal's structure and ground state.", "Its volume ends 6% smaller than in the measured structure from which it began.", "The magnetic order is undecided, since the lowest states are too close to rank with confidence. The spins lie 7.7 Å or more apart and hardly couple, so they would be paramagnetic at all but the lowest temperatures."]}, "run_times": {"this_property": ["Our DFT code, r²SCAN+rVV10 single point with Bader charges (60 atoms, 72 k-points, spin-polarised): 2.1 min on 16 vCPUs (AMD EPYC)."]}}